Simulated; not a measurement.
{"formula": "CaMn6SiO12", "space_group": "I4_1/acd", "property": "electric field gradients and quadrupole couplings", "method": {"name": "r²SCAN+U (U = 1.7 eV on Mn)", "program": "dft", "known_error": "In our tests on 74 crystals, none a known magnet or with a U, 83 quadrupole couplings lay typically 10% from the measured ones, but small ones can be far off, and in four salts with nearly degenerate d orbitals Fe's Mössbauer splittings were mostly 1.6 to 3 times too large."}, "notes": ["The gradients are for atoms at rest. Vzz is the tensor's principal value of largest size. A coupling is the size of eQVzz/h, for the isotope's tabulated quadrupole moment Q (Stone, IAEA, INDC(NDS)-0833, 2021). A site's number counts its element's sites in the structure's order.", "The gradients are those of the magnetic state, whose order, uneven filling of the orbitals or slight distortion can give a site a gradient or an asymmetry that the structure's symmetry forbids. Where it makes a site's atoms differ, the largest is given. An NQR line leaves out the hyperfine field of that order, which would split it.", "The remaining notes are on the crystal's structure and ground state.", "In our tests on oxides, the gap in r²SCAN with a U missed measured ones by 0.5 eV on average, and was about as often too wide as too narrow.", "r²SCAN+U can choose the wrong magnetic order, or give one to a crystal that really has none."], "caution": "Some of these results are doubtful; see the notes after them.", "structure": {"origin_choice": 2, "cell": {"a": 9.495, "c": 18.913}, "sites": [["Ca", "8b", 0, 0.25, 0.125], ["Mn", "16c", 0, 0, 0], ["Mn", "16e", 0.0282, 0, 0.25], ["Mn", "16f", 0.2373, 0.4873, 0.125], ["Si", "8a", 0, 0.25, 0.375], ["O", "32g", 0.0818, 0.1376, 0.9247], ["O", "32g", 0.1161, 0.0958, 0.698], ["O", "32g", 0.1416, 0.0798, 0.0566]], "relaxed_in": "r²SCAN+U (U = 1.7 eV on Mn)", "starting_structure": "a measured one from the Crystallography Open Database"}, "values": {"sites": {"Ca": {"Vzz_1e21_V_per_m2": -2.75, "asymmetry": 0.95, "isotope": "43Ca", "quadrupole_coupling_size_MHz": 2.71, "highest_NQR_line_MHz": 0.524}, "Mn1": {"Vzz_1e21_V_per_m2": 1.93, "asymmetry": 0.96, "Vzz_axis": "at 36° to its shortest bond (to O)", "isotope": "55Mn", "quadrupole_coupling_size_MHz": 15.4, "highest_NQR_line_MHz": 4.1}, "Mn2": {"Vzz_1e21_V_per_m2": 1.64, "asymmetry": 0.18, "Vzz_axis": "at 83° to its shortest bond (to O)", "isotope": "55Mn", "quadrupole_coupling_size_MHz": 13.1, "highest_NQR_line_MHz": 3.9}, "Mn3": {"Vzz_1e21_V_per_m2": 1.98, "asymmetry": 0.93, "Vzz_axis": "at 66° to its shortest bond (to O)", "isotope": "55Mn", "quadrupole_coupling_size_MHz": 15.8, "highest_NQR_line_MHz": 4.23}, "Si": {"Vzz_1e21_V_per_m2": -0.24, "asymmetry": 0.0}, "O1": {"Vzz_1e21_V_per_m2": 3.36, "asymmetry": 0.47, "isotope": "17O", "quadrupole_coupling_size_MHz": 2.08, "highest_NQR_line_MHz": 0.6}, "O2": {"Vzz_1e21_V_per_m2": -9.03, "asymmetry": 0.34, "isotope": "17O", "quadrupole_coupling_size_MHz": 5.59, "highest_NQR_line_MHz": 1.64}, "O3": {"Vzz_1e21_V_per_m2": -7.74, "asymmetry": 0.21, "isotope": "17O", "quadrupole_coupling_size_MHz": 4.79, "highest_NQR_line_MHz": 1.43}}}, "ground_state": {"method": "r²SCAN+U", "program": "dft", "energy_above_hull_meV_per_atom": 0, "magnetic_order": "ferromagnetic"}, "notes_on_the_results": {"notes": ["By Löwdin's projections, Mn1's d orbitals hold 5.00 electrons, and dxy + dx²−y² − (dxz + dyz)/2 − dz² is +0.20, with z along the axis of Vzz; Mn2's d orbitals hold 5.01 electrons, and dxy + dx²−y² − (dxz + dyz)/2 − dz² is −0.30, with z along the axis of Vzz; Mn3's d orbitals hold 5.01 electrons, and dxy + dx²−y² − (dxz + dyz)/2 − dz² is −0.11, with z along the axis of Vzz. These counts move charge from anions to cations, so they compare only between sites with like neighbours, and to about 0.03 electron. A positive imbalance makes Vzz more positive, but uneven p orbitals, which aren't counted, often outweigh it.", "Where the asymmetry is near 1, Vzz's sign and axis say little.", "The remaining notes are on the crystal's structure and ground state.", "The gap depends on the magnetic order: on the k-points of the final runs in r²SCAN+U, an order with opposed spins at +19.2 meV per Mn has a gap about 0.4 eV wider than the given order's.", "The electrons with a U may settle in several states, and this is the lowest that a search found in this cell."]}, "run_times": {"this_property": ["r²SCAN+U single point with electric field gradients (80 atoms, 64 k-points, spin-polarised): 3.2 min on 16 vCPUs (AMD EPYC).", "r²SCAN+U single point (80 atoms, 64 k-points, spin-polarised): 4.0 min on 16 vCPUs (AMD EPYC).", "Together these used 1.9 vCPU-hours."]}}